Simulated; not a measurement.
{"formula": "CaPd12Sn3", "space_group": "P4/mmm", "property": "orbital make-up of the electronic states", "method": {"name": "r²SCAN, with Löwdin's projections of the states", "program": "our DFT code", "known_error": "In our tests on 61 crystals, our DFT code and VASP agreed within 0.05 eV on a centre and 1 point on a share nine times in ten, but another choice of orbitals often changes a share by 10 to 60% of itself, and typically moves a centre by 0.1 eV, or by 0.3 for an early metal's d and 0.7 for a metal's p."}, "notes": ["Our DFT code projects the states on free atoms' orbitals, made orthogonal by Löwdin's method, and our own script averages over energy, so counts and shares are approximate.", "A shell's centre is the mean energy of the middle 80% of its filled states, over all its element's atoms, and its marks are the means around their 10% and 90% points. Its count includes its share of the bonds, so a formally empty shell has one too.", "Energies are from the Fermi level, and states are counted down to −12 eV, or −17 for Sn 5s and Sn 5p. A shell may have gaps between its marks, so its centre is a mean and needn't be a level. Weight in a distant band can pull a mark far out, and the centre too.", "Densities of states are of both spins, and are converged to about 5%, except beside narrow peaks and in dips. Those at the Fermi level are averaged over about 0.1 eV, so beside a steep edge they take in its tail.", "The rest of the states lies in shells that aren't named, such as most elements' outer s, or in no orbital, as between the atoms. Most metals' empty p shells aren't projected on, so their neighbours' counts and shares take in part of that weight.", "The empty d shell of Ca is projected on for the shares, and not for the counts.", "The d shell of Ca is wide enough to take in part of the neighbours' states, so its weight at the Fermi level can be too high.", "These states are calculated without spin–orbit coupling, which would split Sn 5p."], "values": {"filled_shells": {"Pd 4d": {"electrons_per_atom": 9.4, "centre_eV": -2.53, "lower_mark_eV": -4.4, "upper_mark_eV": -0.9}, "Sn 5s": {"electrons_per_atom": 1.4, "centre_eV": -7.4, "lower_mark_eV": -9.4, "upper_mark_eV": -0.7}, "Sn 5p": {"electrons_per_atom": 2.3, "centre_eV": -4.22, "lower_mark_eV": -5.6, "upper_mark_eV": -1.5}}, "states_at_the_fermi_level_per_eV_per_atom": 0.39, "mean_states_per_eV_per_atom_in_ranges_from_the_fermi_level": {"−1.5 to 0 eV": 1.27, "−0.3 to 0 eV": 0.74, "0 to 0.3 eV": 0.2, "0 to 1.5 eV": 0.29}, "shares_at_the_fermi_level_percent": {"Pd 4d": 74, "Sn 5p": 7, "Sn 5s": 3, "Ca 3d": 3, "the rest": 13}, "states_at_the_fermi_level_per_eV_per_atom_of_its_element": {"Ca 3d": 0.17, "Pd 4d": 0.39, "Sn 5s": 0.057, "Sn 5p": 0.14}}, "structure": {"cell": {"a": 4.034, "c": 16.021}, "sites": [["Ca", "1a", 0, 0, 0], ["Pd", "1c", 0.5, 0.5, 0], ["Pd", "1d", 0.5, 0.5, 0.5], ["Pd", "2h", 0.5, 0.5, 0.2539], ["Pd", "4i", 0, 0.5, 0.1325], ["Pd", "4i", 0, 0.5, 0.3764], ["Sn", "1b", 0, 0, 0.5], ["Sn", "2g", 0, 0, 0.2519]], "relaxed_in": "r²SCAN", "starting_structure": "a calculated one from the Alexandria database"}, "ground_state": {"method": "r²SCAN", "program": "our DFT code", "energy_above_hull_meV_per_atom": 17, "magnetic_order": "none"}, "notes_on_the_results": {"notes": ["Within 1.5 eV of the Fermi level the density of states, per eV and atom and averaged over about 0.1 eV, is highest (2.14) at the lower end of that range. Within 1.5 eV of the Fermi level it is lowest (0.14) at +0.25 eV."]}, "run_times": {"this_property": ["Our DFT code, r²SCAN single point with density of states, 2 runs (16 atoms, 243 k-points, 1,024-point k-mesh for the density of states): 46 to 88 s each on 16 vCPUs (Intel Xeon).", "Of these, the runs added for the analysis of the shells (methods run: r²SCAN) used 23 vCPU-minutes.", "Of these, the runs added for the analysis of the Fermi level (methods run: r²SCAN) used 12 vCPU-minutes.", "A calculation may also rest on runs that weren't added for it."]}}